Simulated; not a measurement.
{"formula": "Ca3In2Cl8", "space_group": "C2/m", "property": "band gap", "method": {"name": "HSE06, without phonons or spin–orbit coupling, but for the values that name the coupling", "program": "dft"}, "notes": ["HSE06's band edges were sought on its k-mesh, at points where the ground state's bands lie at or near their edges, and where its own levels pointed to a narrower gap. So a place that symmetry doesn't fix is usually taken from those bands, and is only rough.", "Coordinates of k are in the reciprocal axes of the conventional cell."], "structure": {"cell": {"a": 15.211, "b": 8.096, "c": 7.003, "beta": 108.58}, "sites": [["Ca", "2a", 0, 0, 0], ["Ca", "4h", 0, 0.2577, 0.5], ["In", "4i", 0.2768, 0, 0.8416], ["Cl", "4i", 0.1, 0, 0.403], ["Cl", "4i", 0.388, 0, 0.5511], ["Cl", "8j", 0.1038, 0.2341, 0.8959]], "relaxed_in": "r²SCAN+rVV10", "starting_structure": "a calculated one from the Alexandria database"}, "values": {"band_gap_eV": 4.73, "gap_type": "indirect, but nearly direct", "valence_top_at": "near k = (0.31, 0.12, 0.3)", "conduction_bottom_at": "zone-boundary point k = (1, 0, 0)", "least_direct_gap_eV": 4.75, "least_direct_gap_at": "zone-boundary point k = (1, 0, 0)", "band_gap_with_spin_orbit_eV": 4.69}, "ground_state": {"method": "r²SCAN+rVV10", "program": "dft", "energy_above_hull_meV_per_atom": 49, "band_gap_eV": 4.19, "magnetic_order": "none"}, "notes_on_the_results": {"notes": ["The gap with spin–orbit coupling is HSE06's, less the 0.04 eV that the coupling takes from the gap in r²SCAN on this structure."], "on_the_method": {"known_error": "In our tests on ten ionic halides to which it gave 4 to 6 eV, HSE06 was 1.1 to 2.6 eV narrower than the measured band gap."}}, "run_times": {"this_property": ["HSE06 single point with band energies (13 atoms, 16 k-points, bands at 6 k-points): 22 s on 16 vCPUs (Intel Xeon).", "r²SCAN single point (13 atoms, 30 k-points): 8 s on 4 vCPUs (Intel Xeon).", "r²SCAN single point (13 atoms, 120 k-points): 9 s on 16 vCPUs (Intel Xeon).", "r²SCAN single point with band energies, 2 runs (13 atoms, 30 k-points): 15 s (bands at 63 k-points) and 20 s (bands at 77 k-points) on 16 vCPUs (Intel Xeon).", "r²SCAN single point with band energies (13 atoms, 30 k-points, bands at 15 k-points): 17 s on 4 vCPUs (Intel Xeon).", "r²SCAN+SOC single point with band energies (13 atoms, 30 k-points, with a search for the band edges over many further k-points): 32 s on 16 vCPUs (Intel Xeon).", "Together these used 28 vCPU-minutes.", "Of these, the runs added for a study of the band edges with spin–orbit coupling (methods run: r²SCAN, r²SCAN+SOC) used 22 vCPU-minutes.", "A calculation may also rest on runs that weren't added for it."]}}